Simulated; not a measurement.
{"material": "Pmn2₁ WTe₂(001) on P2₁/m MoTe₂(001)", "family": "joints between two conductors", "design": {"substrate": "MoTe2 P2_1/m", "film": "WTe2", "fit": 1}, "method": "One abrupt interface between two stoichiometric slabs in vacuum, at 0 K, with the film strained to the substrate. Indices are on the axes of each space group's standard setting. Each crystal was relaxed beforehand in r²SCAN+rVV10 in VASP. The learned potential PET-MAD ranked its faces and endings, and with D3 chose the arrangement, and but for magnetic metals and some other magnets set the film's thinning and inner displacements and each slab's far face, which DFT holds as they are. r²SCAN+rVV10 in our DFT code (PAW, 480 eV, dipole correction) relaxed up to 6 Å on each side of the interface, and the same atoms of each slab alone, for up to three pairs of endings. The values are those of the pair with the highest work of separation less the cost of its two cuts, which is the potential's less what the bare slabs gain in DFT.", "check_against_measurements": {"summary": "The works were compared with published values for 30 pairs. The 6 pairs of solid elements, whose values rest on estimated surface energies, were 0.27 J/m² off (root mean square), but the 24 of a metal on a carbide, nitride or boride, mostly measured as liquid drops and then raised by 28% (the median by which the solid metals' calculated surface energies exceed their liquids' measured surface tensions), were 1.3 J/m² too high on average, and their differences hardly beat predicting none (1.15 against 1.26 J/m²). The work functions of 41 faces, nearly all of elements, were 0.31 eV off, and 0.11 eV too low on average. Works between other compounds, and the distance, are unchecked. About a fifth of the library was added after this comparison: most of its magnets, ordered alloys and semimetals, every crystal of over 24 atoms, and those with Pr, Nd or a noble gas.", "properties": {"work of separation": {"bar": "missed, with an error in a change of 1.18 J/m², against a bar of 0.45 and 1.44 for predicting no change", "least_change_taken_as_resolved": "1.45 J/m²"}, "contact potential": {"bar": "missed, with an error in a change of 0.41 eV, against a bar of 0.30 and 0.82 for predicting no change", "least_change_taken_as_resolved": "0.45 eV"}}}, "warnings": ["Nothing tests how far the two crystals would react in time, or whether this interface could be grown. Other faces, endings or oxygen contents can give very different values."], "caution": "Some of these results are doubtful; see the notes after them.", "substrate": {"formula": "MoTe2", "space_group": "P2_1/m", "lattice_lengths_A": [6.331, 3.497, 14.167], "face": "(001)", "cells_in_the_ending": 1, "outer_planes_before_relaxing": "Te, Te at 0.6 Å, Mo₂ at 2.1 Å", "on_the_relaxed_bare_face": "each element's outermost atom lies at a depth of 0.0 Å for Te and 1.9 Å for Mo", "bare_work_function_eV": 4.77}, "film": {"formula": "WTe2", "space_group": "Pmn2_1", "lattice_lengths_A": [3.497, 6.279, 14.387], "face": "(001)", "cells_in_the_ending": 1, "outer_planes_before_relaxing": "Te, Te at 0.6 Å, W₂ at 2.1 Å", "on_the_relaxed_bare_face": "each element's outermost atom lies at a depth of 0.0 Å for Te and 2.0 Å for W", "note": "The lattice lengths are the unstrained crystal's, and the bare levels the strained film's.", "bare_work_function_eV": 4.66}, "fit": "2 cells of WTe₂(001) on 2 of MoTe₂(001), with [100] along [010], in 44.3 Å² and 48 atoms; the film is strained by +0.8% and +0.0% in the plane and −0.3% along its normal", "values": {"work_of_separation_J_per_m2": 0.34, "shortest_distance_across_A": 4.04, "contact_potential_eV": -0.11}, "standard_errors": {}, "definitions": {"work_of_separation_J_per_m2": "The energy to part the interface into two relaxed slabs, with the film still strained.", "shortest_distance_across_A": "The shortest distance between an atom of the substrate and one of the film.", "contact_potential_eV": "The film's work function less the substrate's, on the bare faces that join."}, "search": ["the learned potential PET-MAD, with D3's dispersion, relaxed 32 placings of 2 pairs of endings, and has a work of separation of 0.42 J/m² for this one", "MoTe₂ ends, before relaxing and in one cell of its face, in Te, Te at 0.6 Å, Mo₂ at 2.1 Å", "WTe₂ ends, before relaxing and in one cell of its face, in Te, Te at 0.6 Å, W₂ at 2.1 Å"], "other_endings": ["in the same DFT with MoTe₂ ending in another arrangement of the same planes, which ranks 0.00 J/m² behind: contact potential −0.11 eV and work of separation 0.34 J/m², with a bare work function of 4.77 eV for MoTe₂ and Te–Te nearest across (its joined cell's furthest atom, of Te, moved 0.79 Å)", "another pair of endings ties with the first, in this ranking or in the potential's alone, so its values could have come first"], "bonding": "shortest distance across 4.04 Å (Te–Te, the film's atom first); contacts within 1.17 times their covalent radii and 0.7 Å of both atoms' shortest: none", "structure": {"cell_A": [[-6.995, 0.0, 0.0], [-3.497, -6.331, 0.0], [0.0, 0.0, 38.4]], "symbols": "Te Te Mo Mo Te Te Te Te Mo Mo Te Te Te Te Mo Mo Te Te Te Te Mo Mo Te Te Te Te W W Te Te Te Te W W Te Te Te Te W W Te Te Te Te W W Te Te", "substrate_atoms": 24, "positions_from_the_learned_potential_A": [[-6.12, -1.29, 6.63], [-4.37, -4.43, 7.2], [-4.37, -1.95, 8.58], [-6.12, -6.0, 8.78], [-6.12, -3.53, 10.13], [-4.37, -0.33, 10.73], [-4.36, -3.0, 13.55], [-9.61, -6.18, 14.17], [-6.11, -2.33, 15.5], [-4.36, -4.61, 15.71], [-4.36, -0.77, 17.05], [-6.1, -3.94, 17.66], [-2.62, -1.29, 6.63], [-7.87, -4.43, 7.2], [-7.87, -1.95, 8.58], [-9.62, -6.0, 8.78], [-2.62, -3.53, 10.13], [-0.87, -0.33, 10.73], [-7.86, -3.0, 13.55], [-6.11, -6.18, 14.16], [-2.61, -2.33, 15.5], [-7.86, -4.61, 15.71], [-0.87, -0.77, 17.05], [-2.61, -3.95, 17.66], [-2.58, -3.62, 31.77], [-4.33, -0.49, 31.16], [-4.33, -2.99, 29.8], [-9.58, -5.24, 29.59], [-2.59, -1.41, 28.24], [-4.33, -4.61, 27.62], [-4.35, -1.24, 24.61], [-2.57, -4.32, 24.08], [-2.51, -1.81, 22.71], [-7.93, -5.92, 22.48], [-4.31, -3.37, 21.19], [-2.58, -0.17, 20.58], [-6.07, -3.62, 31.77], [-0.83, -0.49, 31.16], [-7.82, -2.99, 29.8], [-6.08, -5.24, 29.59], [-6.09, -1.41, 28.24], [-7.83, -4.61, 27.62], [-0.83, -1.17, 24.71], [-6.12, -4.37, 23.99], [-6.17, -1.85, 22.68], [-4.25, -5.89, 22.5], [-7.87, -3.42, 21.12], [-6.1, -0.26, 20.48]], "relaxed_positions_A": [[-6.12, -1.29, 6.63], [-4.37, -4.43, 7.2], [-4.37, -1.95, 8.58], [-6.12, -6.0, 8.78], [-6.12, -3.53, 10.13], [-4.37, -0.33, 10.73], [-4.37, -3.0, 13.69], [-9.61, -6.18, 14.3], [-6.12, -2.34, 15.64], [-4.36, -4.62, 15.85], [-4.36, -0.78, 17.19], [-6.11, -3.97, 17.8], [-2.62, -1.29, 6.63], [-7.87, -4.43, 7.2], [-7.87, -1.95, 8.58], [-9.62, -6.0, 8.78], [-2.62, -3.53, 10.13], [-0.87, -0.33, 10.73], [-7.86, -3.0, 13.69], [-6.11, -6.18, 14.3], [-2.62, -2.34, 15.64], [-7.86, -4.62, 15.85], [-0.87, -0.78, 17.19], [-2.61, -3.97, 17.8], [-2.6, -3.66, 32.16], [-4.36, -0.53, 31.55], [-4.35, -3.03, 30.19], [-9.61, -5.28, 29.98], [-2.62, -1.46, 28.63], [-4.36, -4.65, 28.01], [-4.36, -1.4, 24.97], [-2.62, -4.53, 24.34], [-2.61, -2.02, 23.0], [-7.86, -6.11, 22.79], [-4.36, -3.6, 21.45], [-2.61, -0.4, 20.82], [-6.1, -3.66, 32.16], [-0.86, -0.53, 31.55], [-7.85, -3.03, 30.19], [-6.11, -5.28, 29.98], [-6.11, -1.46, 28.63], [-7.86, -4.65, 28.01], [-0.87, -1.4, 24.97], [-6.11, -4.53, 24.34], [-6.11, -2.02, 23.0], [-4.36, -6.11, 22.79], [-7.86, -3.6, 21.44], [-6.11, -0.4, 20.82]], "largest_force_eV_per_A": 0.014}, "notes_on_the_results": {"warnings": ["MoTe₂ has few states at its Fermi level, which its faces, strain or doping can therefore move, and it's calculated without spin–orbit coupling.", "WTe₂ has few states at its Fermi level, which its faces, strain or doping can therefore move, and it's calculated without spin–orbit coupling."]}, "run_times": ["structure search with the learned potential PET-MAD and D3 (48 atoms): 93 s on 16 vCPUs (Intel Xeon).", "r²SCAN+rVV10 relaxation of a slab in our DFT code, 5 runs (24 to 48 atoms): 32 to 344 s each on 16 vCPUs (AMD EPYC).", "r²SCAN+rVV10 single point of a slab in our DFT code, 5 runs (24 to 48 atoms): 67 to 186 s each on 16 vCPUs (AMD EPYC)."]}